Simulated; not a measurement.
{"formula": "In15SnO24", "space_group": "R-3", "property": "relaxed structure and formation energy", "method": {"name": "r²SCAN", "program": "dft", "known_error": "On oxides and halides in our tests, it missed measured formation enthalpies by 0.07 eV per atom and volumes by 1% on average. Its competing phases and elements may have used any of our builds. Put on one zero, their energies agreed within 0.13 meV per atom in nine of ten, but about one magnetic run in fifty ended in another state."}, "notes": ["A learned potential took the relaxation's first steps, and DFT finished it. No distortion of lower symmetry was looked for, except any that an order of spins or orbitals brings, so the crystal may be unstable against one.", "The values with spin–orbit coupling rest on a further run, with no atom moved. All the others leave it out.", "The hull is built from a list of measured and predicted phases of these elements, in the same method. Most of those were relaxed by a learned potential and then loosely by DFT, which in a few left the potential's cell as it was.", "The states at the Fermi level are averaged over about 0.1 eV.", "A label such as In1 counts that element's sites, in the structure's order.", "The relaxed crystal is itself among the listed phases, one from the Materials Project."], "structure": {"cell": {"a": 14.375, "c": 8.834}, "sites": [["In", "9d", 0.5, 0, 0.5], ["In", "18f", 0.0122, 0.2398, 0.5218], ["In", "18f", 0.0716, 0.8944, 0.1439], ["Sn", "3b", 0, 0, 0.5], ["O", "18f", 0.0009, 0.7297, 0.2379], ["O", "18f", 0.0105, 0.5277, 0.2531], ["O", "18f", 0.0635, 0.8987, 0.8921], ["O", "18f", 0.0701, 0.1468, 0.3836]], "relaxed_in": "r²SCAN", "before_relaxation": {"source": "a calculated one from the Materials Project", "space_group": "R-3", "cell": {"a": 14.398, "c": 8.851}, "sites": [["In", "9d", 0.5, 0, 0.5], ["In", "18f", 0.012, 0.2397, 0.5222], ["In", "18f", 0.0717, 0.8945, 0.1439], ["Sn", "3b", 0, 0, 0.5], ["O", "18f", 0.0009, 0.7296, 0.2374], ["O", "18f", 0.0106, 0.5278, 0.2533], ["O", "18f", 0.0634, 0.8987, 0.892], ["O", "18f", 0.0702, 0.1468, 0.3836]]}}, "values": {"formation_energy_eV_per_atom": -1.837, "energy_above_hull_meV_per_atom": 3, "cohesive_energy_eV_per_atom": 4.52, "band_gap_eV": 0.0, "states_at_fermi_level_per_eV_per_atom": 0.03, "unenhanced_sommerfeld_coefficient_mJ_per_K2_per_mol_of_atoms": 0.08, "density_g_per_cm3": 7.01, "volume_Å3_per_atom": 13.17, "magnetic_order": "none", "formation_energy_with_spin_orbit_eV_per_atom": -1.834, "band_gap_with_spin_orbit_eV": 0.0, "states_at_fermi_level_with_spin_orbit_per_eV_per_atom": 0.03, "dimensions_of_bonding": 3, "is_polar": false, "nearest_neighbours_Å": {"Sn–O": 2.1, "In–O": 2.13}, "neighbours": {"In1, In2 and In3": "6 O at 2.13 to 2.27 Å", "Sn": "6 O at 2.10 Å [SnO₆ octahedron, angles 82 to 98°]", "O1, O2 and O3": "4 In at 2.13 to 2.23 Å", "O4": "1 Sn at 2.10 Å and 3 In (1 at 2.17, 1 at 2.25 and 1 at 2.27 Å)"}, "shortest_distances_of_other_pairs_Å": {"In–In": 3.36, "In–Sn": 3.37}, "lowest_mixture_of_other_formulas": [{"formula": "In2O3", "space_group": "Ia-3", "share_of_atoms": 0.938, "formation_energy_eV_per_atom": -1.851, "structure_is_from": "the Materials Project"}, {"formula": "SnO2", "space_group": "P4_2/mnm", "share_of_atoms": 0.056, "formation_energy_eV_per_atom": -1.869, "structure_is_from": "the Materials Project"}, {"formula": "Sn", "share_of_atoms": 0.006}], "energy_above_that_mixture_meV_per_atom": 3}, "notes_on_the_results": {"notes": ["Through its 6 O, In1 shares edges with 6 In, and corners with 6 In (In–O–In 124 to 126°). Through its 6 O, In2 shares edges with 5 In and 1 Sn, and corners with 6 In (In–O–In 122 to 126°). Through its 6 O, In3 shares edges with 6 In, and corners with 5 In (In–O–In 122 to 126°) and 1 Sn. Through its 6 O, Sn shares edges with 6 In, and corners with 6 In.", "The formation energy is relative to tetragonal In, grey Sn and O₂ molecules.", "Another structure of this formula, one from the Materials Project in space group C2, lies 2 meV per atom above the crystal, which counts as a tie, and has nearly the same volume.", "No moments survive from a start with parallel spins.", "Its Fermi level lies about 1.7 eV above a gap of about 1.5 eV, with 1 electron between them for every 40 atoms."]}, "run_times": {"relaxation_and_ground_state": ["The learned potential PET-MAD, first guess at the structure, which DFT may not use (40 atoms): 23 s on 4 vCPUs (AMD EPYC).", "r²SCAN single point, 3 runs (40 atoms): from 14 s (3×3×3 k-mesh, spin-polarised) to 31 s (6×6×6 k-mesh) on 16 vCPUs (AMD EPYC), summing to 61 s.", "r²SCAN single point (40 atoms, 32 k-points, light settings): 20 s on 4 vCPUs (AMD EPYC).", "r²SCAN relaxation (40 atoms, 80 k-points, 5 steps): 23 s on 16 vCPUs (AMD EPYC).", "r²SCAN single point (40 atoms, 6×6×6 k-mesh, spin-polarised): 53 s on 16 vCPUs (AMD EPYC).", "r²SCAN single point with band energies (40 atoms, 5×5×5 k-mesh, bands at 97 k-points): 48 s on 16 vCPUs (AMD EPYC).", "r²SCAN single point with density of states (40 atoms, 32 k-points, 256-point k-mesh for the density of states): 19 s on 16 vCPUs (AMD EPYC).", "r²SCAN+SOC single point with density of states (40 atoms, 32 k-points, 256-point k-mesh for the density of states): 81 s on 16 vCPUs (AMD EPYC).", "Together these used 79 vCPU-minutes."]}}